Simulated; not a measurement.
{"property": "core-level binding energies and their shifts (XPS)", "surface": "Ru(0001), with a full layer of H in fcc hollows", "species": "benzotriazole (benzotriazole), adsorbed whole. No atom of it is within bonding distance of the surface, and it has no ordinary hydrogen bond.", "structure_from": "r²SCAN+rVV10 in our DFT code relaxed it, after a search with a learned potential. It's the lowest structure found in which the adsorbate stays whole, and its reactions, which may lead lower, weren't searched for. In that functional it lies at -0.79 eV from the clean slab and the free adsorbate.", "series": ["Core levels after adsorption of aromatic rings on Ru(0001), with a full layer of H in fcc hollows, changing the ring", "Core levels after adsorption of benzotriazole on Ru(0001), changing how the surface is ended"], "slab": "The slab was cut from the bulk crystal, with 4 atomic layers. The lowest 2 are held at the bulk's places. Here its cell has 64 Ru, 21 H, 6 C and 3 N in all, on 1.01 nm², which makes 0.99 of the added species per nm².", "definition": "A binding energy is the energy that takes one electron out of that atom's core shell, with the other electrons relaxed and the nuclei held, as in the main line of an X-ray photoelectron spectrum (XPS). It counts from the Fermi level. For a shift from a gas, the clean face's work function is added. A shift is this line less the other, so that a positive one is a higher binding energy. Its initial-state part is the change in the depth of the shell's Kohn–Sham level without a hole, and its final-state part is the rest, which is negative where the hole is better screened. Satellites, multiplets and vibrations are left out.", "method": "Plane-wave PAW DFT in VASP 6.6.1, in r²SCAN, RPBE and PBEsol, all on that one structure, with a cutoff of 450 eV, real-space projectors, Gaussian smearing of 0.15 eV, a shifted 3×3 mesh, and the Coulomb kernel cut off across the vacuum. The PAW files are Ru, H, C and N_GW. Each energy is the difference of two self-consistent total energies, with and without the hole (ΔSCF). The hole is spherical and has no spin, and the rest of the core is frozen. The runs have no spin. The electron goes to the Fermi level. Our own classical correction, for a charge and its mirror image with the calculated dipole, takes out the repulsion of the hole's periodic images. Charges are Bader's, from critic2, and count the hole's own. They're only a rough guide to a shift, since a hole makes its atom's basin swell, and the border between two atoms of one element moves easily. So a species' gain of Bader electrons overstates what the hole draws from the slab, most of all where its atom is bonded to the surface. A bond here is a distance within about 0.4 Å of the sum of two covalent radii.", "scale": "The calculation gives only differences, so each functional is made to match one measured line of each element, which no shift depends on: N 1s at 405.52 eV in NH3 gas (as given by Jana and Herbert, 2023); C 1s at 290.84 eV in CH4 gas (as given by Wang and Chong, 2025); Ru 3d5/2 at 280 eV from the Fermi level in ruthenium (as given by the X-Ray Data Booklet).", "known_errors": "Our lab check was on faces of metals, clean and with atoms or small molecules. r²SCAN missed 19 measured shifts of the substrate's own top atoms by 0.07 eV on average, or 20% of their mean size (RPBE by 0.06 eV and PBEsol by 0.06 eV), and by 0.1 at most, and had the right sign in 15 of the 15 of 0.2 eV or more. It missed 34 binding energies by 0.20 eV on average, or 0.05% (RPBE by 0.26 eV and PBEsol by 0.27 eV), and by 0.7 at most. In a change of those from one species or surface to another it missed by 0.29 eV, or 23% of the changes' mean size. That met our own marks. It had no case like this one, with such a species on this sort of substrate, so these values' errors may be larger. On the molecules by which we chose the PAW files, r²SCAN's shifts differed on average from those of all-electron PySCF, whose whole core relaxes, by 0.04 eV for N (1%; 8 molecules; 0.02 eV in the final-state part alone), 0.05 eV for C (1%; 10 molecules; 0.03 eV in the final-state part alone) and 0.34 eV for Ru (5%; 3 molecules; 0.07 eV in the final-state part alone). In tests on Al, Cu or Ru, a line moved by 0.02 eV on average and 0.07 at most with the holes twice as far apart, at the same coverage (6 holes, in PBEsol); by 0.01 eV on average and 0.02 at most with a finer k-mesh (6 holes, in PBEsol); by 0.04 eV on average and 0.14 at most with a cutoff of 600 eV and exact projectors (6 holes, in r²SCAN). At the top of a tall species the holes' distance moved one by 0.11 eV. No thicker slab of a metal was tested. No shift of a surface species from a free molecule was checked against measurements, and such a one also has the error of the face's vacuum level. The lines are for this coverage, and include the field of the species in the other cells. In three PBEsol tests outside metals, a quarter of the coverage moved a line by 0.14 to 0.37 eV, or 14 to 27% of the species' change to the vacuum level. A line also depends on its structure: bonds 0.02 Å shorter moved one molecule's Hf 4f by 0.22 eV.", "substrate": {"about": "Its own lines are of a hole in a supercell of 96 atoms of the bulk crystal, at the slab's calculated lattice. The scales' crystals have lattices of their own, so even a pure metal's line can differ a little from the one that sets its scale.", "binding_energy_eV": {"Ru 3d5/2": {"r²SCAN": 279.99, "RPBE": 280.0, "PBEsol": 279.99}}, "clean_face's_work_function_eV": {"r²SCAN": 5.0, "RPBE": 4.84, "PBEsol": 5.03}, "work_function_with_the_species_in_r²SCAN_eV": 4.82}, "lines": [{"line": "N 1s", "atom": "N1", "which_is": "N in benzotriazole (which has no bond to the surface), bonded to 2 N", "atoms_like_it_with_itself": 1, "bond_lengths_ang": {"N": [1.29, 1.36]}, "height_over_the_clean_face's_outermost_heavy_atom_ang": 3.6, "doubt": "The hole draws much of an electron from the slab, although its species has no bond to the surface. That state may be weak in a spectrum, whose main line would then lie higher.", "binding_energy_eV": {"r²SCAN": 399.62, "RPBE": 399.54, "PBEsol": 399.65}, "shifts": [{"from": "free benzotriazole's N bonded to 2 N", "eV": {"r²SCAN": -1.53, "RPBE": -1.62, "PBEsol": -1.54}, "initial-state_part_in_r²SCAN_eV": 0.43, "final-state_part_in_r²SCAN_eV": -1.96}], "in_r²SCAN": {"bader_charge_without_and_with_the_hole_e": [-0.07, -0.39], "species'_gain_of_bader_electrons_with_the_hole": 0.69, "correction_for_the_hole's_images_already_included_eV": -0.04}}, {"line": "C 1s", "atom": "C2", "which_is": "C in benzotriazole (which has no bond to the surface), bonded to N and 2 C", "atoms_like_it_with_itself": 1, "bond_lengths_ang": {"N": [1.38], "C": [1.4, 1.41]}, "height_over_the_clean_face's_outermost_heavy_atom_ang": 3.7, "doubt": "The hole draws much of an electron from the slab, although its species has no bond to the surface. That state may be weak in a spectrum, whose main line would then lie higher.", "binding_energy_eV": {"r²SCAN": 285.04, "RPBE": 284.98, "PBEsol": 285.08}, "shifts": [{"from": "free benzotriazole's C bonded to N and 2 C (the one at 291.17 eV in r²SCAN, 1.38, 1.40 and 1.41 Å from its heavy neighbours)", "eV": {"r²SCAN": -1.12, "RPBE": -1.22, "PBEsol": -1.17}, "initial-state_part_in_r²SCAN_eV": 0.42, "final-state_part_in_r²SCAN_eV": -1.54}], "in_r²SCAN": {"bader_charge_without_and_with_the_hole_e": [0.45, -0.84], "species'_gain_of_bader_electrons_with_the_hole": 0.45, "correction_for_the_hole's_images_already_included_eV": -0.12}}, {"line": "C 1s", "atom": "C3", "which_is": "C in benzotriazole (which has no bond to the surface), bonded to N and 2 C", "atoms_like_it_with_itself": 1, "bond_lengths_ang": {"N": [1.36], "C": [1.4, 1.41]}, "height_over_the_clean_face's_outermost_heavy_atom_ang": 3.7, "doubt": "The hole draws much of an electron from the slab, although its species has no bond to the surface. That state may be weak in a spectrum, whose main line would then lie higher.", "binding_energy_eV": {"r²SCAN": 285.61, "RPBE": 285.54, "PBEsol": 285.62}, "shifts": [{"from": "free benzotriazole's C bonded to N and 2 C (the one at 291.79 eV in r²SCAN, 1.36, 1.39 and 1.41 Å from its heavy neighbours)", "eV": {"r²SCAN": -1.18, "RPBE": -1.26, "PBEsol": -1.23}, "initial-state_part_in_r²SCAN_eV": 0.38, "final-state_part_in_r²SCAN_eV": -1.56}], "in_r²SCAN": {"bader_charge_without_and_with_the_hole_e": [0.27, -0.8], "species'_gain_of_bader_electrons_with_the_hole": 0.43, "correction_for_the_hole's_images_already_included_eV": -0.13}}, {"line": "N 1s", "atom": "N4", "which_is": "N in benzotriazole (which has no bond to the surface), bonded to H, C and N", "atoms_like_it_with_itself": 1, "bond_lengths_ang": {"H": [1.01], "C": [1.36], "N": [1.36]}, "height_over_the_clean_face's_outermost_heavy_atom_ang": 3.7, "doubt": "The hole draws much of an electron from the slab, although its species has no bond to the surface. That state may be weak in a spectrum, whose main line would then lie higher.", "binding_energy_eV": {"r²SCAN": 400.67, "RPBE": 400.61, "PBEsol": 400.67}, "shifts": [{"from": "free benzotriazole's N bonded to H, C and N", "eV": {"r²SCAN": -1.24, "RPBE": -1.33, "PBEsol": -1.28}, "initial-state_part_in_r²SCAN_eV": 0.4, "final-state_part_in_r²SCAN_eV": -1.64}], "in_r²SCAN": {"bader_charge_without_and_with_the_hole_e": [-0.9, -0.99], "species'_gain_of_bader_electrons_with_the_hole": 0.49, "correction_for_the_hole's_images_already_included_eV": -0.1}}, {"line": "N 1s", "atom": "N5", "which_is": "N in benzotriazole (which has no bond to the surface), bonded to N and C", "atoms_like_it_with_itself": 1, "bond_lengths_ang": {"N": [1.29], "C": [1.38]}, "height_over_the_clean_face's_outermost_heavy_atom_ang": 3.7, "doubt": "The hole draws much of an electron from the slab, although its species has no bond to the surface. That state may be weak in a spectrum, whose main line would then lie higher.", "binding_energy_eV": {"r²SCAN": 398.77, "RPBE": 398.7, "PBEsol": 398.8}, "shifts": [{"from": "free benzotriazole's N bonded to N and C", "eV": {"r²SCAN": -1.41, "RPBE": -1.5, "PBEsol": -1.43}, "initial-state_part_in_r²SCAN_eV": 0.45, "final-state_part_in_r²SCAN_eV": -1.86}], "in_r²SCAN": {"bader_charge_without_and_with_the_hole_e": [-0.57, -0.76], "species'_gain_of_bader_electrons_with_the_hole": 0.6, "correction_for_the_hole's_images_already_included_eV": -0.06}}, {"line": "C 1s", "atom": "C6", "which_is": "C in benzotriazole (which has no bond to the surface), bonded to H and 2 C", "atoms_like_it_with_itself": 4, "bond_lengths_ang": {"H": [1.08], "C": [1.38, 1.4]}, "height_over_the_clean_face's_outermost_heavy_atom_ang": 3.8, "doubt": "The hole draws much of an electron from the slab, although its species has no bond to the surface. That state may be weak in a spectrum, whose main line would then lie higher.", "binding_energy_eV": {"r²SCAN": 284.21, "RPBE": 284.16, "PBEsol": 284.23}, "shifts": [{"from": "free benzotriazole's C bonded to H and 2 C (the mean of 4 such atoms, at 290.61 eV in r²SCAN, which lie from 290.48 to 290.77)", "eV": {"r²SCAN": -1.39, "RPBE": -1.49, "PBEsol": -1.43}, "initial-state_part_in_r²SCAN_eV": 0.37, "final-state_part_in_r²SCAN_eV": -1.76}], "in_r²SCAN": {"bader_charge_without_and_with_the_hole_e": [0.0, -1.26], "species'_gain_of_bader_electrons_with_the_hole": 0.59, "range_of_the_like_atoms'_initial-state_shifts_from_this_one_eV": [-0.15, 0.13], "correction_for_the_hole's_images_already_included_eV": -0.07}}], "agreement_of_the_functionals": {"shifts_whose_sign_they_agree_on": 6, "shifts_whose_sign_they_disagree_on": 0, "their_mean_span": "0.09 eV, or 7% of the shifts' mean size"}, "structure": {"about": "In Å, with z along the outward normal. The atoms with lines are numbered, and the rest of the species and the slab's nearest atoms follow.", "cell_ang": [[10.788, 0.0, 0.0], [-5.394, 9.343, 0.0], [0.0, 0.0, 21.0]], "atoms": ["N1 0.00 0.00 0.00", "C2 -0.61 -2.08 0.08", "C3 -1.80 -1.33 0.05", "N4 -1.36 -0.05 0.00", "N5 0.46 -1.20 0.05", "C6 -0.64 -3.47 0.12", "C -1.89 -4.07 0.13", "C -3.07 -3.31 0.10", "C -3.06 -1.93 0.06", "H -1.96 -5.15 0.15", "H -4.02 -3.83 0.10", "H -3.98 -1.36 0.02", "H -1.88 0.81 -0.08", "H 0.28 -4.05 0.14", "H -1.93 1.86 -2.62", "H -0.59 -0.49 -2.64", "H -3.28 -0.47 -2.62", "H 0.75 6.52 -2.62", "H -1.93 -2.82 -2.63", "H 0.77 -2.82 -2.62", "H 2.10 4.19 -2.62", "H -0.58 -5.16 -2.62", "H -8.67 -0.48 -2.61", "H 0.76 1.86 -2.61", "H -5.98 -0.48 -2.61", "H 2.11 -5.15 -2.61", "H -0.58 4.19 -2.62"]}, "run_times": ["the ground state of a slab in VASP, in PBEsol and then RPBE and then r²SCAN (94 atoms): 1,591 s on 16 vCPUs (AMD EPYC).", "a core hole of a slab in VASP, in PBEsol and then RPBE and then r²SCAN, 6 runs (94 atoms): 1,372 to 2,987 s each on 16 vCPUs (AMD EPYC, Intel Xeon)."]}